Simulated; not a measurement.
{"formula": "ZrAgZnIn", "space_group": "Pmmm", "property": "Bader charges", "method": {"name": "r²SCAN, with Bader's analysis of the density", "program": "our DFT code", "known_error": "In our tests on over 100 crystals, our DFT code's and VASP's mean charges of an element differed by 0.01 e in the median, and by about 0.3 e at most, in perchlorates, where our DFT code's match a calculation with all the electrons."}, "notes": ["A Bader charge is not an oxidation state: in a salt it's usually smaller, and in an alloy it also counts how the atoms share the space.", "Our own script averages the atoms' charges, and gives any maximum of the density on a bond between two like atoms of a non-metal or metalloid to those atoms.", "Electrons between the atoms, as in an electride, count as an atom's unless the density has a maximum there."], "values": {"mean_charges_e": {"Zr": 1.36, "Ag": -0.69, "Zn": -0.35, "In": -0.32}, "mean_basin_volumes_Å3": {"Zr": 15.9, "Ag": 21.1, "Zn": 17.7, "In": 21.7}}, "structure": {"cell": {"a": 4.111, "b": 4.277, "c": 4.343}, "sites": [["Zr", "1a", 0, 0, 0], ["Ag", "1g", 0, 0.5, 0.5], ["Zn", "1f", 0.5, 0.5, 0], ["In", "1d", 0.5, 0, 0.5]], "relaxed_in": "r²SCAN", "starting_structure": "a calculated one from the Alexandria database"}, "ground_state": {"method": "r²SCAN", "program": "our DFT code", "energy_above_hull_meV_per_atom": 90, "magnetic_order": "none"}, "run_times": {"this_property": ["Our DFT code, r²SCAN single point with Bader charges (4 atoms, 2,662 k-points): 26 s on 4 vCPUs (AMD EPYC)."]}}